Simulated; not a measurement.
{"compound": "W(C5Me5)(C4H6)(NO)", "formula": "C14H21NOW", "g_per_mol": 403.2, "ligands_with_charges_guessed_from_their_bond_lengths": {"C5Me5": "Cc1c(C)c(C)[c-](C)c1C, bound by 5 C in the start", "C4H6": "C=CC=C, bound by 4 C in the start", "NO": "[N-]=O, bound by 1 N in the start"}, "crystal": "This packing is hypothetical. The start is the measured structure of Mo(C5Me5)(C4H6)(NO) (at 103 K, Tran et al., 2011, doi:10.1021/om100909m; COD 4063752), with its Mo replaced by W. A real crystal of the compound, if there is one, may pack or join in another way, which would probably make it less volatile. As it's used here, it's in P2_1/c and is made of molecules, with 4 C14H21NOW in a primitive cell.", "method": "Plane-wave PAW DFT in VASP 6.6.1, at 520 eV, without spin–orbit coupling. rev-vdW-DF2 relaxed the crystal, with its cell and in its starting symmetry unless a mode at Γ proved clearly unstable, and the free molecule. r²SCAN-D4, r²SCAN+rVV10 and, in all but the dearest crystals, PBE0-D4 are single points on those structures. The compound is taken to stay this crystal and to evaporate whole: melting, other crystal forms, the loss of a ligand and decomposition weren't calculated, so a value doesn't show that it can be sublimed. Each molecule is in a cube that keeps it over 9 Å from its images, with a dipole correction. The crystal's k-mesh is 2×2×2 for its energies, in a primitive cell of 7.9×13.3×13.2 Å, and repeats over at least 10.5 Å for its relaxation. PBE0's exact exchange is cut off at 7 Å in both phases. No larger or smaller molecule was tried in the vapour. Its vibrations weren't calculated, so it has no vapour pressure, and the crystal's stability is untested.", "known_errors": ["In a check against measurements, rev-vdW-DF2 met our marks for enthalpies and temperatures, but missed our mark for changes between like compounds. They're mostly halides, carbonyls, cyclopentadienyls and β-diketonates, with no amide or alkoxide. Some vibrations, single points and gases' shapes were redone after its first scores.", "On 69 measured crystals the enthalpy's mean error was 13% in rev-vdW-DF2, 13% in r²SCAN-D4, 19% in r²SCAN+rVV10 and 11% in PBE0-D4, with biases of +8%, +3%, +17% and +3%. Part of that is the measurements', as two of one compound differ by 13% on average, in the 39 that have several. In rev-vdW-DF2 the change between 92 like pairs was off by 14 kJ/mol (81% of its mean size), with the right sign in 40 of the 53 changes of 10 kJ/mol or more.", "On 29, the kelvins at which a measured pressure is reached were off by 8%, 12%, 8% and 12%, in that order of methods, and the pressures by a mean 1.0, 1.6, 1.0 and 1.7 powers of ten. For the 16 metal-organics, hypothetical packings included, log10 of the calculated pressure over the measured one averaged +1.2, +1.9, +0.1 and +2.4, and 9 M(acac)3's entropies of sublimation were 12 to 20% too high, which r²SCAN+rVV10's high enthalpies offset.", "Hypothetical packings were off by 24% in 25 enthalpies and 15% in 6 temperatures, in rev-vdW-DF2. The worst temperature, ZrBr4's, was off by -44%.", "A second DFT program, our DFT code, repeated 44 early crystals' static energies on the same structures. It differed by a mean 1.5% in r²SCAN+rVV10, but was always lower in rev-vdW-DF2: by 4 to 7% for compounds with carbon, and by up to 18% for halides.", "In small crystals, 680 eV (six tested) or finer grids (five) moved the static energies by 0.6% at most. Another 3 Å on the least vacuum and the mesh's least repeat (eleven) moved them by up to 0.3%, or 2% in SbI3. A larger cell for the vibrations moved six crystals' entropies by up to 1.6%, and their lowest optical modes by up to 7%, but in 39 whose first cell had forces of over 0.04 eV/Å it moved the entropy by up to 6%, and in 17 of those a low mode by 10 to 58%. ", "For a random 30 early molecules of over 35 atoms, a longer search of the gas's shapes, from another seed, gained at most 0.6 kJ/mol (0.3% of the static energy). "], "spin": {"net_unpaired_electrons": "0", "about": "No other spin of the crystal's own molecule was calculated."}, "sublimation": [{"change": "W(C5Me5)(C4H6)(NO), crystal → W(C5Me5)(C4H6)(NO), gas", "static_energy_kJ_per_mol": {"rev-vdW-DF2": 117.9, "r²SCAN-D4": 109.7, "r²SCAN+rVV10": 125.9, "PBE0-D4": 106.5, "range": "19.4 kJ/mol, 17% of their mean size"}, "enthalpy_at_298_K_kJ_per_mol_guessed_as_2RT_less": {"rev-vdW-DF2": 112.9, "r²SCAN-D4": 104.8, "r²SCAN+rVV10": 121.0, "PBE0-D4": 101.5, "range": "19.5 kJ/mol, 18% of their mean size"}}], "parts_of_the_first_static_energy_kJ_per_mol": {"parting_the_rigid_molecules_in_rev-vdW-DF2": 122.7, "their_relaxing_in_the_gas_in_rev-vdW-DF2": -4.9, "the_D4_term_of_r²SCAN-D4": 62.7, "the_D4_term_of_PBE0-D4": 101.9}, "in_rev-vdW-DF2": {"mean_bonds_Å": {"relaxed_crystal": {"W–N": 1.8, "W–C": 2.312}, "gas": {"W–N": 1.803, "W–C": 2.309}}, "crystal": {"density_g_per_cm3": 1.974, "short_contacts_between_molecules_Å": {"O···H": 2.4, "C···H": 2.69, "N···H": 2.63}, "space_group": "P2_1/c", "hall_symbol": "-P 2ybc", "cell_Å_and_degrees": [7.949, 13.233, 13.26, 90.0, 103.494, 90.0], "fractional_sites": "W 0.9276 0.0713 0.2345; O 0.1139 0.2134 0.1197; N 0.0533 0.1567 0.1759; C 0.7542 0.0337 0.9776; C 0.6423 0.2316 0.0841; C 0.7446 0.8468 0.1301; C 0.5580 0.1676 0.2967; C 0.6293 0.9299 0.3299; C 0.1256 0.9425 0.2504; C 0.9788 0.1270 0.4013; C 0.0906 0.9686 0.3484; C 0.1245 0.0699 0.3865; C 0.7168 0.0387 0.0829; C 0.6657 0.1279 0.1305; C 0.7146 0.9553 0.1522; C 0.6319 0.0993 0.2281; C 0.6614 0.9923 0.2419; H 0.8249 0.1012 0.9615; H 0.6323 0.0290 0.9171; H 0.8321 0.9670 0.9687; H 0.5037 0.2473 0.0517; H 0.7114 0.2399 0.0217; H 0.6916 0.2902 0.1422; H 0.6190 0.8084 0.1031; H 0.8155 0.8062 0.1995; H 0.8157 0.8390 0.0685; H 0.6149 0.2439 0.3011; H 0.5786 0.1377 0.3761; H 0.4172 0.1757 0.2649; H 0.4910 0.9102 0.3168; H 0.6641 0.9706 0.4045; H 0.7034 0.8589 0.3391; H 0.0886 0.8671 0.2190; H 0.2392 0.9748 0.2291; H 0.9974 0.2059 0.4258; H 0.8820 0.0870 0.4333; H 0.9995 0.9217 0.3788; H 0.2427 0.1085 0.3789"}, "gas": {"W(C5Me5)(C4H6)(NO)": {"search": "The learned potential OrbMol-v2 relaxed 24 shaken starts, with any groups turned, and no other isomer tried. DFT relaxed the shape that it has in the crystal's start, and the potential's lowest. They ended within 0.3 kJ/mol. One ring was then turned halfway to its next atom and it was relaxed again, which gained under 0.3 kJ/mol, if anything.", "ligand_atoms_at_bonding_distance": "W has 9 C and 1 N", "dipole_D": 4.8, "structure_Å": "W -0.417 0.049 -0.105; O -1.417 2.883 -0.185; N -1.134 1.700 -0.200; C 0.944 -1.085 2.864; C 1.411 1.967 2.006; C 1.399 -2.920 0.292; C 2.181 2.009 -1.081; C 2.210 -1.006 -2.136; C -2.049 -0.760 1.293; C -1.114 -0.778 -2.104; C -1.995 -1.483 0.055; C -2.204 -0.772 -1.172; C 1.200 -0.591 1.474; C 1.436 0.775 1.100; C 1.418 -1.422 0.316; C 1.785 0.793 -0.300; C 1.779 -0.561 -0.774; H 0.380 -0.354 3.459; H 1.901 -1.274 3.383; H 0.379 -2.028 2.867; H 2.426 2.204 2.370; H 0.774 1.791 2.885; H 1.023 2.859 1.492; H 2.395 -3.335 0.530; H 1.113 -3.310 -0.697; H 0.693 -3.332 1.028; H 1.607 2.893 -0.769; H 2.013 1.868 -2.158; H 3.252 2.236 -0.936; H 3.306 -1.141 -2.162; H 1.947 -0.269 -2.908; H 1.757 -1.967 -2.419; H -1.799 -1.296 2.212; H -2.798 0.026 1.419; H -1.192 -0.171 -3.010; H -0.565 -1.719 -2.240; H -1.475 -2.449 0.018; H -2.991 -0.018 -1.240"}}}, "run_times": ["r²SCAN single point on a molecule, to choose its spin, in VASP (38 atoms): 70 s on 16 vCPUs (Intel Xeon).", "rev-vdW-DF2 relaxation of a crystal and its cell in VASP (152 atoms): 2,433 s on 16 vCPUs (AMD EPYC).", "single points on a crystal, up to r²SCAN+rVV10, in VASP (152 atoms): 912 s on 16 vCPUs (AMD EPYC).", "single points on a crystal, up to PBE0, in VASP (152 atoms): 3,424 s on 32 vCPUs (AMD EPYC).", "rev-vdW-DF2 single point on a molecule in its crystal's shape, in VASP (38 atoms): 101 s on 16 vCPUs (AMD EPYC).", "a search of a molecule's shapes, with the learned potential OrbMol-v2 (38 atoms): 117 s on 8 vCPUs (AMD EPYC).", "rev-vdW-DF2 relaxation of a molecule in VASP, 3 runs (38 atoms): 1,373 to 1,898 s each on 16 vCPUs (AMD EPYC, Intel Xeon).", "single points on a molecule, up to r²SCAN+rVV10, in VASP (38 atoms): 423 s on 16 vCPUs (AMD EPYC).", "single points on a molecule, up to PBE0, in VASP (38 atoms): 245 s on 16 vCPUs (AMD EPYC)."]}